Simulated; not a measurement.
{"formula": "Ba3BiRu2O9", "space_group": "C2/c", "property": "surface energy and band edges", "of": {"face": "(1 3 0)", "termination": "half a plane of O, with Ba3BiRu2O3 at 1.39 Å beneath it as cut"}, "method": {"name": "r²SCAN on a slab, with HSE06 for the band edges that are marked so", "program": "dft", "known_error": "Magnets with a gap are untested, and on ten faces of other crystals ionisation energies were on average 0.8 eV too low in r²SCAN and 0.4 eV off in HSE06, and up to 1.7 and 1.1 too low."}, "notes": ["The slab was started in the crystal's magnetic order, and no other was tried at the face.", "The band edges are the crystal's own, and leave out the face's states in the gap.", "The moments are sizes, for each element's outermost atoms, however deep those lie. Each is within a sphere whose radius is about 0.4 of its atom's shortest bond, so a change in that bond at the face changes the value by that alone.", "The cut leaves half of one plane on each side, and a face that ends in a whole plane can have very different values.", "The cut breaks 26.3 Ba–O (2.75 to 3.33 Å), 3.9 Bi–O (2.28 to 2.29 Å) and 1.3 Ru–O (1.93 Å) bonds per nm², for the two new faces together.", "The slab's atoms weren't shaken in DFT, so any distortion that orders the orbitals at the face may have been missed. In our tests with a U on six faces whose ions have a choice of orbitals, shaking lowered two surface energies, by 12 and 23%.", "The slab is bare and stoichiometric. A learned potential (PET-OMat) chose its cut and starting positions, from which r²SCAN relaxed it, with its middle held. A reconstruction may have been missed.", "The remaining notes are on the crystal's structure and ground state.", "The magnetic orders were compared without spin–orbit coupling, which is strong on Ru, and can change which is lowest.", "r²SCAN can choose the wrong magnetic order, or give one to a crystal that really has none."], "caution": "Some of these results are doubtful; see the notes after them.", "structure": {"cell": {"a": 5.962, "b": 10.307, "c": 14.76, "beta": 90.95}, "sites": [["Ba", "4e", 0, 0.002, 0.25], ["Ba", "8f", 0.0045, 0.334, 0.6016], ["Bi", "4a", 0, 0, 0], ["Ru", "8f", 0.0106, 0.3332, 0.1635], ["O", "4e", 0, 0.4891, 0.25], ["O", "8f", 0.0276, 0.1742, 0.0945], ["O", "8f", 0.2079, 0.4101, 0.4188], ["O", "8f", 0.2323, 0.2569, 0.2572], ["O", "8f", 0.2393, 0.0903, 0.8993]], "relaxed_in": "r²SCAN", "starting_structure": "a measured one from the Crystallography Open Database", "slab": {"atoms": 180, "thickness_A": 17.9, "surface_cell": {"a": 10.32, "b": 14.76, "gamma": 90.8}}}, "values": {"surface_energy_J_per_m2": 0.83, "ionisation_energy_eV": 4.57, "electron_affinity_eV": 3.74, "ionisation_energy_hse06_eV": 4.89, "electron_affinity_hse06_eV": 3.13, "gap_at_face_eV": 0.32, "filled_surface_states_above_valence_top_eV": 0.51, "tensile_surface_stress_averaged_over_directions_N_per_m": -0.1, "outer_atoms_move_out_from_slab_middle_A": {"O": {"least": -0.46, "greatest": -0.22}}, "moment_within_spheres_of_topmost_atoms_μB": {"Ru": 1.27}, "their_moment_within_spheres_in_the_crystal_μB": {"Ru": 1.38}}, "ground_state": {"method": "r²SCAN", "program": "dft", "energy_above_hull_meV_per_atom": 6, "magnetic_order": "antiferromagnetic"}, "notes_on_the_results": {"notes": ["HSE06 was run on a mesh that is coarse for a slab with no gap, so its band edges are less sure.", "The values leave out spin–orbit coupling, which takes the crystal's gap from 0.83 to 0.80 eV, and can move both band edges.", "The remaining notes are on the crystal's structure and ground state.", "The ground state's band edges weren't searched for again with spin–orbit coupling, so its gap with that may be too wide.", "Without a U, the gap in r²SCAN of a compound with moments on an open d shell can be several times too narrow."]}, "run_times": {"this_property": ["The learned potential PET-OMat, first guess at the structure, which DFT may not use (30 atoms): 12 s on 4 vCPUs (AMD EPYC).", "The learned potential PET-OMat, screening and relaxations of candidate slabs, 5 runs: from 11 s (at most 96 atoms) to 9.8 min (at most 96 atoms, 12 faces) on 16 vCPUs (AMD EPYC), summing to 18 min.", "r²SCAN relaxation in a fixed cell, 5 runs (spin-polarised, cell with vacuum): from 3.1 min (60 atoms, 12 k-points, 7 steps) to 9.8 min (120 atoms, 6 k-points, 10 steps) on 16 vCPUs (AMD EPYC), summing to 29 min.", "r²SCAN relaxation in a fixed cell, 2 runs (12 k-points, spin-polarised, cell with vacuum): 13 min (120 atoms, 10 steps) and 27 min (180 atoms, 11 steps) on 32 vCPUs (AMD EPYC).", "r²SCAN single point, 10 runs (spin-polarised): from 39 s (60 atoms, 6 k-points, cell with vacuum) to 7.3 min (30 atoms, 528 k-points) on 16 vCPUs, summing to 28 min.", "r²SCAN single point, 2 runs (24 k-points, spin-polarised, cell with vacuum): 11 min (120 atoms) and 25 min (180 atoms) on 32 vCPUs.", "r²SCAN single point with band energies, 4 runs (spin-polarised): from 21 s (30 atoms, 24 k-points, bands at 1 k-point) to 14 min (120 atoms, 15 k-points, bands at 22 k-points, cell with vacuum) on 16 vCPUs (AMD EPYC), summing to 22 min.", "r²SCAN single point with band energies (180 atoms, 24 k-points, bands at 14 k-points, spin-polarised, cell with vacuum): 31 min on 32 vCPUs (Intel Xeon).", "HSE06 single point with band energies (30 atoms, 24 k-points, bands at 5 k-points, spin-polarised): 2.5 min on 16 vCPUs (AMD EPYC).", "HSE06 single point, 2 runs (60 atoms, 6 k-points, spin-polarised, cell with vacuum): 6.7 to 13 min each on 16 vCPUs (AMD EPYC).", "HSE06 single point (120 atoms, 4 k-points, spin-polarised, cell with vacuum): 26 min on 32 vCPUs (Intel Xeon).", "Together these used 103 vCPU-hours.", "These runs were for 3 cuts of its faces together."]}}